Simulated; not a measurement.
{"formula": "Na4TlCu3F12", "space_group": "Im-3", "property": "electric field gradients and quadrupole couplings", "method": {"name": "r²SCAN+U (U = 3 eV on Cu)", "program": "dft", "known_error": "In our tests on 74 crystals, none a known magnet or with a U, 83 quadrupole couplings lay typically 10% from the measured ones, but small ones can be far off, and in four salts with nearly degenerate d orbitals Fe's Mössbauer splittings were mostly 1.6 to 3 times too large."}, "notes": ["The gradients are for atoms at rest. Vzz is the tensor's principal value of largest size. A coupling is the size of eQVzz/h, for the isotope's tabulated quadrupole moment Q (Stone, IAEA, INDC(NDS)-0833, 2021).", "Spin–orbit coupling is left out, which can move the gradients at and beside Tl. In our tests it moved some heavy elements' by next to nothing, and Bi's in Bi₂Se₃ by over half.", "The gradients are those of the magnetic state, whose order, uneven filling of the orbitals or slight distortion can give a site a gradient or an asymmetry that the structure's symmetry forbids. Where it makes a site's atoms differ, the largest is given. An NQR line leaves out the hyperfine field of that order, which would split it.", "The remaining notes are on the crystal's structure and ground state.", "r²SCAN+U can choose the wrong magnetic order, or give one to a crystal that really has none."], "caution": "Some of these results are doubtful; see the notes after them.", "values": {"sites": {"Na": {"Vzz_1e21_V_per_m2": 0.71, "asymmetry": 0.0, "isotope": "23Na", "quadrupole_coupling_size_MHz": 1.77, "highest_NQR_line_MHz": 0.887}, "Tl": {"Vzz_1e21_V_per_m2": 0.0}, "Cu": {"Vzz_1e21_V_per_m2": -16.3, "asymmetry": 0.05, "Vzz_axis": "along ⟨100⟩", "isotope": "63Cu", "quadrupole_coupling_size_MHz": 86.9, "highest_NQR_line_MHz": 43.5}, "F": {"Vzz_1e21_V_per_m2": 12.4, "asymmetry": 0.13}}}, "structure": {"cell": {"a": 8.075}, "sites": [["Na", "8c", 0.25, 0.25, 0.25], ["Tl", "2a", 0, 0, 0], ["Cu", "6b", 0, 0.5, 0.5], ["F", "24g", 0, 0.1595, 0.3363]], "relaxed_in": "r²SCAN+U (U = 3 eV on Cu)", "starting_structure": "a calculated one from the Alexandria database"}, "ground_state": {"method": "r²SCAN+U", "program": "dft", "energy_above_hull_meV_per_atom": 101, "magnetic_order": "ferromagnetic", "kind_of_order_is_decided_in_this_method": false}, "notes_on_the_results": {"notes": ["Among the atoms of Cu, Vzz lies along 3 different directions.", "By Löwdin's projections, Cu's d orbitals hold 9.12 electrons, and dxy + dx²−y² − (dxz + dyz)/2 − dz² is −0.78, with z along the axis of Vzz. These counts move charge from anions to cations, so they compare only between sites with like neighbours, and to about 0.03 electron. A positive imbalance makes Vzz more positive, but uneven p orbitals, which aren't counted, often outweigh it.", "At Na and F, a coarser mesh of k-points may change the gradient by up to a quarter, or by 0.04 × 10²¹ V/m² where it is small.", "The remaining notes are on the crystal's structure and ground state.", "The magnetic order is undecided, since the lowest states are too close to rank with confidence.", "The electrons with a U may settle in several states, and this is the lowest that a search found in this cell.", "The ground state's Fermi level lies less than 0.1 eV below a gap of about 2.7 eV, with 1 hole between them for every 20 atoms. A functional without exact exchange, or a high symmetry, can spread out a carrier that the real crystal traps.", "The crystal comes out as a metal with its U, which suits insulators: a U favours moments, and an order of charges or orbitals that would open a gap can be missed."]}, "run_times": {"this_property": ["r²SCAN+U single point with electric field gradients, 2 runs (20 atoms, spin-polarised): 24 s (7×7×7 k-mesh) and 91 s (9×9×9 k-mesh) on 16 vCPUs (Intel Xeon).", "r²SCAN+U single point (20 atoms, 432 k-points, spin-polarised): 56 s on 16 vCPUs (Intel Xeon).", "Together these used 46 vCPU-minutes."]}}